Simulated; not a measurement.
{"formula": "FeScO3", "space_group": "R3c", "property": "electronic permittivity and Born charges", "method": {"name": "HSE06 perturbation theory, with the ions held, on the structure from r²SCAN+U (U = 2.5 eV on Fe), in its magnetic order", "program": "dft", "known_error": "In our tests of HSE06 on 15 magnetic insulators, beside four in which it gave no value or didn't finish, the electronic permittivity was typically 6% from the measured one, and no crystal's mean error was much over 10%, except in two compounds of Eu, whose values were 20 and 51% too high."}, "notes": ["The indices and the reflectance, at normal incidence, hold well below the gap and above the vibrations, and the polarisability is by Clausius and Mossotti's relation. A single permittivity is a mean over directions, and the single index and the reflectance follow from the mean electronic permittivity. The principal indices are listed lowest first, and the birefringence is their spread.", "Tensors have x along a and y in the plane of a and b, and a Born tensor is that of the atom at its site's listed position, with a row for each direction of the field.", "The structure's stability wasn't tested in HSE06.", "The remaining notes are on the crystal's structure and ground state.", "The measured crystal that matches it was made under high pressure, and may be only metastable at normal pressure.", "Another structure of this formula, one from the Materials Project in space group P6_3cm, lies 8 meV per atom below the crystal.", "A real form can lie above another if it is made at high pressure or temperature. DFT can also misrank two forms, as r²SCAN puts rutile above anatase, and hcp Co above bcc.", "In our tests on oxides, the gap in r²SCAN with a U missed measured ones by 0.5 eV on average, and was about as often too wide as too narrow.", "r²SCAN+U can choose the wrong magnetic order, or give one to a crystal that really has none."], "values": {"electronic_permittivity": 4.93, "refractive_index": 2.22, "principal_refractive_indices": [2.176, 2.243, 2.243], "birefringence": 0.066, "reflectance_below_the_gap": 0.144, "electronic_polarisability_Å3_per_formula_unit": 7.37, "electronic_permittivity_tensor": [[5.03, 0, 0], [0, 5.03, 0], [0, 0, 4.74]], "born_charges_e": [{"site": "Fe", "mean": 3.83, "tensor": [[3.95, 0.26, 0], [-0.26, 3.95, 0], [0, 0, 3.61]]}, {"site": "Sc", "mean": 3.89, "tensor": [[4.03, 0.14, 0], [-0.14, 4.03, 0], [0, 0, 3.6]]}, {"site": "O", "mean": -2.57, "tensor": [[-2.49, 0.07, -0.52], [0.01, -2.83, -0.46], [-0.63, -0.5, -2.4]]}]}, "structure": {"cell": {"a": 5.202, "c": 13.935}, "sites": [["Fe", "6a", 0, 0, 0], ["Sc", "6a", 0, 0, 0.2113], ["O", "18b", 0.0194, 0.3104, 0.1036]], "relaxed_in": "r²SCAN+U (U = 2.5 eV on Fe)", "starting_structure": "a measured one from the Crystallography Open Database"}, "ground_state": {"method": "r²SCAN+U", "program": "dft", "energy_above_hull_meV_per_atom": 31, "magnetic_order": "antiferromagnetic"}, "run_times": {"this_property": ["HSE06 single point (10 atoms, 3×3×3 k-mesh, spin-polarised): 35 s on 16 vCPUs (Intel Xeon).", "HSE06 DFPT permittivity and Born charges with their ground state (10 atoms, 3×3×3 k-mesh, spin-polarised): 90 s on 16 vCPUs (AMD EPYC).", "Together these used 33 vCPU-minutes."]}}